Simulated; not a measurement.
{"formula": "Fe(SeO4)F", "space_group": "P-1", "property": "effective masses", "method": {"name": "r²SCAN+U without spin–orbit coupling or phonons, as the bare bands' conductivity masses, averaged over each edge's carriers at 300 K", "program": "The DFT code and BoltzTraP2 26.3.1"}, "notes": ["A carrier's mass is the harmonic mean over directions.", "The distance to the next band is the least at one k-point, among the states within 0.1 eV of the edge.", "The moments are held in their order, which a real crystal may have lost at 300 K. Another order, even of nearly the same energy, can halve or double a heavy mass.", "Values are capped at 50 mₑ. A heavier mass is only rough, and the interpolation's noise can make it far too light.", "These masses can depend strongly on the U, and with the same U two codes differed by a quarter in one of our tests. Real carriers in such a crystal may hop as small polarons, which are left out.", "The remaining notes are on the crystal's structure and ground state.", "In our tests on oxides, the gap in r²SCAN with a U missed measured ones by 0.5 eV on average, and was about as often too wide as too narrow.", "r²SCAN+U can choose the wrong magnetic order, or give one to a crystal that really has none."], "caution": "Some of these results are doubtful; see the notes after them.", "values": {"electron_mass_mₑ": 12, "electron_masses_by_direction_mₑ": {"at 4° from [011]": 6.3, "at 22° from the normal to the bc plane": 11, "at 26° from [1−11]": "over 50"}, "electron_density_of_states_mass_mₑ": 14, "effective_density_of_conduction_states_at_300_K_per_cm3": 1.3e+21, "distance_to_the_next_conduction_band_of_its_spin_eV": 0.0, "hole_mass_mₑ": 4.4, "hole_masses_by_direction_mₑ": {"at 18° from [1−1−1]": 2.5, "at 12° from [110]": 4.7, "at 4° from [01−1]": 13}, "hole_density_of_states_mass_mₑ": 4.0, "effective_density_of_valence_states_at_300_K_per_cm3": 2e+20, "distance_to_the_next_valence_band_of_its_spin_eV": 0.03}, "structure": {"cell": {"a": 5.385, "b": 5.336, "c": 7.593, "alpha": 66.85, "beta": 68.21, "gamma": 82.11}, "sites": [["Fe", "1a", 0, 0, 0], ["Fe", "1g", 0, 0.5, 0.5], ["Se", "2i", 0.3584, 0.0596, 0.2644], ["O", "2i", 0.2216, 0.1941, 0.439], ["O", "2i", 0.3268, 0.8444, 0.8442], ["O", "2i", 0.2182, 0.1719, 0.0882], ["O", "2i", 0.3353, 0.7257, 0.3789], ["F", "2i", 0.0423, 0.3386, 0.7651]], "relaxed_in": "r²SCAN+U (U = 2.5 eV on Fe)", "starting_structure": "a calculated one from the Open Quantum Materials Database"}, "ground_state": {"method": "r²SCAN+U", "program": "dft", "energy_above_hull_meV_per_atom": 0, "magnetic_order": "antiferromagnetic"}, "notes_on_the_results": {"notes": ["Electrons: 6.33 mₑ at 4° from [011], 11.2 at 22° from the normal to the bc plane and 85 at 26° from [1−11], with a harmonic mean of 11.6. Their density-of-states mass, with all bands and valleys, is 13.8 mₑ. At the edge's own wavevector, the next band of its spin lies 0.05 eV higher. Among the states within 0.1 eV of the edge, that vertical distance falls to zero.", "The magnetic cell is twice as large as the crystal's primitive cell. That folds the bands, so the next band can be the same one, brought from another wavevector.", "The remaining notes are on the crystal's structure and ground state.", "The crystal's relaxation moved far from the starting structure."], "on_the_method": {"known_error": "We have no test on magnets or on bands as narrow as its electrons' and holes', whose masses depend strongly on the functional and the U, and whose real carriers often hop as small polarons."}}, "run_times": {"this_property": ["r²SCAN+U single point with band energies, 5 runs (28 atoms, 120 k-points, spin-polarised): from 36 s (bands at 27 k-points) to 89 s (bands at 320 k-points) on 16 vCPUs (AMD EPYC), summing to 5.6 min.", "BoltzTraP2, band interpolation and Boltzmann transport (28 atoms, 24 bands, 364 irreducible k-points): 21 s on 4 vCPUs (AMD EPYC).", "Together these used 92 vCPU-minutes."]}}